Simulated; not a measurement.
{"formula": "Ga2Se3", "space_group": "Cc", "property": "relaxed structure and ground state", "method": {"name": "B3LYP", "program": "dft", "in_general": "The crystal is relaxed with density functional theory in a plane-wave PAW code, using B3LYP, a hybrid functional that was fitted to molecules, with a fifth of exact exchange, with spin. DFT starts from a learned potential's guess (PET-MAD or PET-OMat) where that lies near the starting structure, and from the starting structure too where the guess goes far. A few collinear magnetic orders are tried wherever a moment survives, and the relaxation keeps the starting symmetry unless such an order lowers it. All this is at 0 K, for perfectly ordered crystals, without zero-point energy, spin–orbit coupling, a Hubbard U or long-range dispersion forces. Here r²SCAN relaxes each crystal first and searches its magnetic orders. B3LYP then relaxes it again on a coarser k-mesh, and its energy is corrected to the usual mesh by the change that r²SCAN shows between the two. In HSE06, where we tested it, that leaves an error of about 2 meV per atom in an insulator, and up to 20 in a metal. Where both functionals give a crystal no moments and a gap of over 0.15 eV, and r²SCAN shows that the coarser mesh displaces its structure, that is corrected in the same way."}, "values": {"volume_Å3_per_atom": 27.16, "density_g_per_cm3": 4.6, "formation_energy_eV_per_atom": -0.708, "band_gap_eV": 2.16, "least_direct_gap_eV": 2.16, "magnetic_order": "none"}, "structure": {"cell": {"a": 6.889, "b": 12.171, "c": 6.829, "beta": 108.43}, "sites": [["Ga", "4a", 0, 0.0848, 0], ["Ga", "4a", 0.0342, 0.2509, 0.5042], ["Se", "4a", 0.139, 0.4104, 0.3657], ["Se", "4a", 0.1496, 0.2517, 0.8885], ["Se", "4a", 0.1541, 0.0781, 0.3829]], "relaxed_in": "B3LYP", "starting_structure": "a measured one from the Crystallography Open Database", "before_relaxation": {"space_group": "Cc", "cell": {"a": 6.66, "b": 11.65, "c": 6.66, "beta": 108.12}, "sites": [["Ga", "4a", 0, 0.0798, 0], ["Ga", "4a", 0.0301, 0.2568, 0.5033], ["Se", "4a", 0.1312, 0.4207, 0.3632], ["Se", "4a", 0.1411, 0.2572, 0.8927], ["Se", "4a", 0.1678, 0.0818, 0.3884]]}}, "measured": ["Measured at an unlisted temperature: a = 6.660 Å, b = 11.650 Å, c = 6.660 Å and β = 108.12° (Acta Crystallographica C 39, 968, 1983; COD 2020137). The relaxed volume is 10.6% larger. In the measured cell, the relaxed fractional coordinates put every atom within 0.13 Å of its measured place."], "notes_on_the_results": {"notes": ["Relaxed Ga₂Se₃: space group Cc, 10 atoms in the primitive cell, 27.16 Å³ per atom, 4.60 g/cm³", "Neighbours: Ga1 has 4 Se (1 at 2.36, 1 at 2.49 and 2 at 2.50 Å) [GaSe₄ tetrahedron, angles 103 to 117°]. Ga2 has 4 Se (1 at 2.37, 2 at 2.49 and 1 at 2.51 Å) [GaSe₄ tetrahedron, angles 107 to 113°]. Se1 has 2 Ga at 2.36 and 2.37 Å (106° apart). Se2 has 3 Ga (1 at 2.49, 1 at 2.50 and 1 at 2.51 Å). Se3 has 3 Ga (2 at 2.49 and 1 at 2.50 Å). The shortest Ga–Ga distance is 3.79 Å.", "Formation energy: −0.708 eV per atom, from α-Ga (space group Cmce) and trigonal Se (space group P3_121).", "Magnetism: no moments.", "r²SCAN had relaxed the crystal to 25.25 Å³ per atom.", "Band gap (B3LYP): 2.16 eV, direct, at Γ. On this structure r²SCAN's gap is 1.43 eV, and direct."]}, "run_times": {"this_calculation": ["r²SCAN single point, 4 runs (10 atoms): from 14 s (3×3×3 k-mesh) to 80 s (180 k-points) on 4 vCPUs, summing to 2.5 min.", "r²SCAN relaxation (10 atoms, 36 k-points, 5 steps): 20 s on 4 vCPUs (Intel Xeon 6975P-C).", "B3LYP relaxation (10 atoms, 3×3×3 k-mesh, 6 steps): 40 s on 16 vCPUs (AMD EPYC).", "r²SCAN single point with band energies, 2 runs (10 atoms, 36 k-points): 23 s (bands at 13 k-points) and 27 s (bands at 64 k-points) on 4 vCPUs.", "B3LYP single point with band energies (10 atoms, 4×4×4 k-mesh, bands at 1 k-point): 58 s on 16 vCPUs (AMD EPYC).", "Together these used 41 vCPU-minutes."]}}